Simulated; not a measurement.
{"formula": "TiCr2Mn3", "space_group": "P4/mmm", "property": "Bader charges", "method": {"name": "r²SCAN, with Bader's analysis of the density", "program": "our DFT code", "known_error": "In our tests on over 100 crystals, our DFT code's and VASP's mean charges of an element differed by 0.01 e in the median, and by about 0.3 e at most, in perchlorates, where our DFT code's match a calculation with all the electrons."}, "notes": ["Sites are numbered by element in the order of the structure's list, and are given only where an element's atoms differ by 0.05 e or more.", "A Bader charge is not an oxidation state: in a salt it's usually smaller, and in an alloy it also counts how the atoms share the space.", "Our own script averages the atoms' charges, and gives any maximum of the density on a bond between two like atoms of a non-metal or metalloid to those atoms.", "Electrons between the atoms, as in an electride, count as an atom's unless the density has a maximum there.", "The remaining notes are on the crystal's structure and ground state.", "r²SCAN puts the magnetic metals Cr, Fe and Co too low in energy beside many of their compounds, so one that has been made can seem unstable, most of all where that element is among its competing phases.", "r²SCAN can give a metal moments that are too large, or that the real one lacks, and can choose the wrong order.", "r²SCAN's large moments on Cr or Mn made several metals' volumes over 5% too large in our tests."], "structure": {"cell": {"a": 3.016, "c": 9.37}, "sites": [["Ti", "1a", 0, 0, 0], ["Cr", "2g", 0, 0, 0.3371], ["Mn", "1d", 0.5, 0.5, 0.5], ["Mn", "2h", 0.5, 0.5, 0.175]], "relaxed_in": "r²SCAN", "starting_structure": "a calculated one from the Alexandria database"}, "values": {"mean_charges_e": {"Ti": 1.02, "Cr": 0.15, "Mn": -0.44}, "charges_of_unlike_sites_e": {"Mn1": -0.17, "Mn2": -0.58}, "mean_basin_volumes_Å3": {"Ti": 11.4, "Cr": 13.6, "Mn": 15.6}}, "ground_state": {"method": "r²SCAN", "program": "our DFT code", "energy_above_hull_meV_per_atom": 7, "magnetic_order": "ferrimagnetic"}, "run_times": {"this_property": ["Our DFT code, r²SCAN single point with Bader charges (6 atoms, 1,014 k-points, spin-polarised): 63 s on 4 vCPUs (AMD EPYC)."]}}